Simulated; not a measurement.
{"formula": "UCr2Si2", "space_group": "I4/mmm", "property": "orbital make-up of the electronic states", "method": {"name": "r²SCAN, with Löwdin's projections of the states", "program": "our DFT code", "known_error": "In our tests on 61 crystals, our DFT code and VASP agreed within 0.05 eV on a centre and 1 point on a share nine times in ten, but another choice of orbitals often changes a share by 10 to 60% of itself, and typically moves a centre by 0.1 eV, or by 0.3 for an early metal's d and 0.7 for a metal's p."}, "notes": ["Our DFT code projects the states on free atoms' orbitals, made orthogonal by Löwdin's method, and our own script averages over energy, so counts and shares are approximate.", "A shell's centre is the mean energy of the middle 80% of its filled states, over all its element's atoms, and its marks are the means around their 10% and 90% points. Its count includes its share of the bonds, so a formally empty shell has one too.", "Energies are from the Fermi level, and states are counted down to −12 eV, or −17 for U 6d, Cr 3d and Si 3p. A shell may have gaps between its marks, so its centre is a mean and needn't be a level. Weight in a distant band can pull a mark far out, and the centre too.", "In reality the 5f states of U are much changed by spin–orbit coupling and by correlation, which are left out, so their figures are only a rough guide.", "Densities of states are of both spins, and are converged to about 5%, except beside narrow peaks and in dips. Those at the Fermi level are averaged over about 0.1 eV, so beside a steep edge they take in its tail.", "The rest of the states lies in shells that aren't named, such as most elements' outer s, or in no orbital, as between the atoms. Most metals' empty p shells aren't projected on, so their neighbours' counts and shares take in part of that weight.", "The d shell of U is wide enough to take in part of the neighbours' states, so its weight in the filled states and at the Fermi level can be too high.", "The remaining notes are on the crystal's structure and ground state.", "A partly filled 5f shell has several states in r²SCAN, and a calculation can end in one that is up to 0.1 eV per atom above the lowest, with another gap and another ranking of the magnetic orders. In our tests, r²SCAN's volumes for metals with moments on uranium ran from 4% too small to 7% too large.", "DFT can miss strong correlation in the 5f bands of uranium, so the real states at the Fermi level may be quite different.", "r²SCAN can give a metal moments that are too large, or that the real one lacks, and can choose the wrong order.", "r²SCAN's large moments on Cr made several metals' volumes over 5% too large in our tests."], "caution": "The crystal's structure or ground state is in some doubt; see the notes after the results.", "values": {"filled_shells": {"U 6d": {"electrons_per_atom": 2.9, "centre_eV": -2.87, "lower_mark_eV": -8.1, "upper_mark_eV": -0.7}, "U 5f": {"electrons_per_atom": 2.9, "centre_eV": -0.54, "lower_mark_eV": -2.1, "upper_mark_eV": -0.1}, "Cr 3d": {"electrons_per_atom": 5.0, "centre_eV": -2.07, "lower_mark_eV": -4.0, "upper_mark_eV": -0.8}, "Si 3p": {"electrons_per_atom": 2.9, "centre_eV": -3.1, "lower_mark_eV": -5.8, "upper_mark_eV": -1.1}}, "states_at_the_fermi_level_per_eV_per_atom": 0.82, "mean_states_per_eV_per_atom_in_ranges_from_the_fermi_level": {"−1.5 to 0 eV": 1.09, "−0.3 to 0 eV": 0.98, "0 to 0.3 eV": 0.41, "0 to 1.5 eV": 0.92}, "shares_at_the_fermi_level_percent": {"U 5f": 67, "Cr 3d": 19, "U 6d": 7, "Si 3p": 5, "the rest": 2}, "states_at_the_fermi_level_per_eV_per_atom_of_its_element": {"U 6d": 0.27, "U 5f": 2.74, "Cr 3d": 0.38, "Si 3p": 0.1}}, "structure": {"cell": {"a": 4.041, "c": 10.412}, "sites": [["U", "2a", 0, 0, 0], ["Cr", "4d", 0, 0.5, 0.25], ["Si", "4e", 0, 0, 0.3865]], "relaxed_in": "r²SCAN", "starting_structure": "a measured one from the Crystallography Open Database"}, "ground_state": {"method": "r²SCAN", "program": "our DFT code", "energy_above_hull_meV_per_atom": 0, "magnetic_order": "ferrimagnetic", "kind_of_order_is_decided_in_this_method": false}, "notes_on_the_results": {"notes": ["Within 1.5 eV of the Fermi level the density of states, per eV and atom and averaged over about 0.1 eV, is highest (1.79) at +1.15 eV. Within 1.5 eV of the Fermi level it is lowest (0.25) at +0.30 eV.", "The remaining notes are on the crystal's structure and ground state.", "Its volume ends 6% larger than in the measured structure from which it began, which is beyond the usual error.", "The ground state's moments on uranium are the spins alone, without the orbital moments that spin–orbit coupling brings. The real moments on uranium, and their order, may be quite different, and in many such metals they vanish.", "The magnetic order is undecided, since most of the net moment is that of U spins, alone or in chains or layers, on which the other spins' couplings largely cancel, and no order was obtained that differs only in that these alternate."]}, "run_times": {"this_property": ["Our DFT code, r²SCAN single point with density of states (5 atoms, 10×10×10 k-mesh, 17×17×17 k-mesh for the density of states, spin-polarised): 44 s on 16 vCPUs (AMD EPYC)."]}}